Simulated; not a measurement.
{"formula": "Ba2InSbSe5", "space_group": "Cmc2_1", "property": "relaxed structure and ground state", "method": {"name": "r²SCAN", "program": "VASP 6.6.1", "in_general": "The crystal is relaxed with density functional theory in VASP, a plane-wave PAW code, using r²SCAN, a meta-GGA functional, with spin. DFT starts from a learned potential's guess (PET-MAD or PET-OMat) where that lies near the starting structure, and from the starting structure too where the guess goes far. A few collinear magnetic orders are tried wherever a moment survives, and the relaxation keeps the starting symmetry unless such an order lowers it. All this is at 0 K, for perfectly ordered crystals, without zero-point energy, spin–orbit coupling, a Hubbard U or long-range dispersion forces. VASP gives the energies, forces and stresses, and our own optimiser moves the atoms and the cell, with the stress corrected for the finite cutoff."}, "structure": {"cell": {"a": 4.322, "b": 19.222, "c": 13.27}, "sites": [["Ba", "4a", 0, 0.1133, 0], ["Ba", "4a", 0, 0.1292, 0.3795], ["In", "4a", 0, 0.4389, 0.2414], ["Sb", "4a", 0, 0.2185, 0.6652], ["Se", "4a", 0, 0.0431, 0.6316], ["Se", "4a", 0, 0.2828, 0.0249], ["Se", "4a", 0, 0.3113, 0.3191], ["Se", "4a", 0, 0.3534, 0.6873], ["Se", "4a", 0, 0.4969, 0.9105]], "relaxed_in": "r²SCAN", "starting_structure": "a measured one from the Crystallography Open Database", "before_relaxation": {"space_group": "Cmc2_1", "cell": {"a": 4.305, "b": 18.968, "c": 13.034}, "sites": [["Ba", "4a", 0, 0.1133, 0], ["Ba", "4a", 0, 0.128, 0.3789], ["In", "4a", 0, 0.4389, 0.238], ["Sb", "4a", 0, 0.2205, 0.6642], ["Se", "4a", 0, 0.0442, 0.6281], ["Se", "4a", 0, 0.2834, 0.0225], ["Se", "4a", 0, 0.3099, 0.3173], ["Se", "4a", 0, 0.3561, 0.6868], ["Se", "4a", 0, 0.4982, 0.9101]]}}, "values": {"volume_Å3_per_atom": 30.62, "density_g_per_cm3": 5.46, "formation_energy_eV_per_atom": -1.394, "cohesive_energy_eV_per_atom": 3.8, "band_gap_eV": 1.15, "least_direct_gap_eV": 1.63, "magnetic_order": "none"}, "measured": ["Measured at 153 K: a = 4.305 Å, b = 18.968 Å and c = 13.034 Å (Hao et al., Journal of Solid State Chemistry, 2012; COD 1562734). The relaxed volume is 3.6% larger. In the measured cell, the relaxed fractional coordinates put every atom within 0.06 Å of its measured place."], "notes_on_the_results": {"notes": ["Relaxed Ba₂InSbSe₅: space group Cmc2_1, 18 atoms in the primitive cell, 30.62 Å³ per atom, 5.46 g/cm³", "Neighbours: Ba1 and Ba2 have 8 Se at 3.27 to 3.73 Å. In has 4 Se (1 at 2.56, 2 at 2.63 and 1 at 2.66 Å) [InSe₄ tetrahedron, angles 96 to 115°]. Sb has 6 Se (5 at 2.61 to 3.03 and 1 at 3.40 Å). Se1 has 2 In at 2.63 Å (111° apart), 1 Sb at 3.40 Å and 2 Ba at 3.48 and 3.73 Å. Se2 has 2 Sb at 2.85 Å (99° apart) and 3 Ba (1 at 3.27 and 2 at 3.35 Å). Se3 has 1 In at 2.66 Å, 2 Sb at 3.03 Å and 3 Ba (2 at 3.54 and 1 at 3.59 Å). Se4 has 1 Sb at 2.61 Å and 4 Ba (2 at 3.35 and 2 at 3.36 Å). Se5 has 1 In at 2.56 Å and 4 Ba (2 at 3.27 and 2 at 3.33 Å). The shortest In–Sb distance is 3.85 Å.", "Formation energy: −1.394 eV per atom, from bcc Ba (space group Im-3m), tetragonal In (space group I4/mmm), rhombohedral Sb (space group R-3m) and trigonal Se (space group P3_121).", "Magnetism: no moments survive from a start with parallel spins.", "Band gap (r²SCAN): 1.15 eV, indirect, from a point near k = (0.27, 0.95, 0.01) to Γ. The least direct gap is 1.63 eV, at Γ. Here k is in the reciprocal axes of the conventional cell."]}, "run_times": {"this_calculation": ["VASP, r²SCAN single point (18 atoms, 10 k-points, spin-polarised, light settings): 9.1 min on 4 vCPUs (AMD EPYC).", "VASP, r²SCAN single point (18 atoms, 40 k-points): 5.8 min on 16 vCPUs (AMD EPYC).", "The learned potential PET-OMat, finite-difference Hessian to precondition DFT's relaxation (18 atoms): 11 s on 4 vCPUs (AMD EPYC).", "VASP, r²SCAN relaxation (18 atoms, 10 k-points, 3 steps): 12 min on 16 vCPUs (AMD EPYC).", "VASP, r²SCAN single point with band energies (18 atoms, 20 k-points, bands at 86 k-points): 18 min on 16 vCPUs (AMD EPYC).", "Together these used 10 vCPU-hours."]}}